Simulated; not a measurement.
{"material": "amorphous Al₅₅Hf₁₈La₁₆Ti₁₁ oxide", "nominal_atomic_percent": {"Al": 20.79, "Hf": 6.81, "La": 6.05, "O": 62.19, "Ti": 4.16}, "how_its_cells_were_made": "The learned potential PET-MAD-S 1.6 cooled 6 melts of about 100 atoms (starting temperature 3100 to 3400 K) at 67 to 75 K/ps, with its pressure corrected to DFT's, to 45% of their starting temperature, and then to 300 K in a few ps. VASP, in r²SCAN+rVV10 without spin, then relaxed each glass's atoms and volume at 0 K. Springs kept the hot anions from pairing. So fast a quench leaves more disorder than a real glass has, and the composition may really crystallise or unmix.", "cell": "Number 4 of 6. One cell's values scatter about the glass's.", "atoms_in_the_cell": {"Al": 20, "Hf": 6, "La": 6, "O": 61, "Ti": 5}, "structure": {"method": "A learned potential's quench, last relaxed in r²SCAN+rVV10 by our DFT code.", "cubic_cell_side_angstrom": 10.639, "positions_angstrom": {"Al": [[5.62, 3.11, 6.57], [8.2, 5.16, 1.11], [5.23, 1.57, 3.49], [4.65, 8.57, 1.93], [2.64, 6.53, 2.33], [8.96, 2.55, 10.04], [2.27, 9.24, 0.38], [2.51, 10.59, 3.6], [6.08, 6.3, 2.35], [10.19, 9.76, 3.19], [6.99, 3.6, 3.77], [1.98, 7.46, 8.01], [4.4, 8.88, 9.45], [2.93, 2.21, 10.29], [0.13, 0.95, 5.72], [7.2, 8.59, 9.51], [5.93, 3.29, 0.78], [5.97, 0.16, 7.69], [1.1, 8.8, 5.57], [8.0, 8.43, 2.09]], "Hf": [[9.02, 3.3, 6.65], [7.85, 0.26, 4.74], [3.47, 6.02, 5.86], [1.36, 4.13, 7.65], [9.33, 6.86, 7.03], [4.96, 9.3, 4.97]], "La": [[2.81, 0.82, 7.45], [2.35, 3.29, 3.74], [3.97, 5.55, 10.15], [10.22, 7.42, 0.02], [9.6, 10.2, 8.36], [9.73, 6.07, 3.77]], "O": [[3.46, 10.41, 5.41], [2.28, 4.91, 1.63], [8.98, 1.24, 6.45], [5.76, 2.63, 4.85], [9.8, 10.36, 4.83], [6.22, 8.17, 2.52], [4.52, 9.87, 8.05], [2.44, 7.88, 6.35], [3.78, 9.14, 3.3], [1.05, 4.96, 9.73], [1.9, 10.45, 1.74], [6.09, 5.28, 3.81], [6.07, 2.64, 2.39], [1.55, 2.48, 0.75], [2.58, 2.96, 8.7], [9.86, 1.08, 9.96], [2.49, 4.16, 5.96], [9.29, 3.52, 8.63], [7.16, 3.15, 7.41], [10.18, 5.54, 1.42], [2.59, 6.07, 4.03], [0.27, 7.5, 8.25], [1.23, 9.34, 3.92], [7.29, 2.96, 10.33], [4.13, 9.38, 0.49], [5.14, 7.27, 5.5], [10.46, 7.6, 5.53], [5.05, 1.66, 7.36], [0.06, 3.64, 3.46], [6.23, 5.04, 1.05], [8.26, 9.87, 3.08], [6.58, 10.09, 6.17], [4.34, 6.76, 1.81], [8.24, 4.06, 2.52], [0.55, 9.61, 10.4], [2.77, 8.19, 9.38], [0.48, 2.45, 6.78], [5.59, 4.7, 8.99], [7.61, 5.71, 7.35], [8.34, 5.62, 10.05], [8.13, 8.65, 0.34], [7.11, 10.31, 8.92], [10.29, 5.04, 6.71], [9.76, 3.17, 0.83], [3.57, 1.41, 3.15], [2.49, 0.55, 9.9], [5.95, 0.04, 3.82], [7.97, 4.38, 5.15], [8.0, 7.1, 5.3], [7.91, 6.57, 2.18], [8.46, 8.13, 8.35], [10.21, 0.79, 2.19], [5.68, 7.73, 9.58], [9.86, 8.17, 2.42], [2.72, 5.86, 7.86], [5.11, 4.81, 6.31], [4.29, 3.11, 0.23], [1.4, 1.29, 4.52], [8.25, 2.07, 3.94], [1.89, 7.65, 1.22], [0.82, 10.2, 6.75]], "Ti": [[0.68, 0.69, 0.65], [6.66, 5.92, 5.58], [7.33, 4.57, 8.84], [9.51, 2.6, 2.65], [0.76, 4.3, 0.71]]}}, "density": {"method": "The volume that VASP's r²SCAN+rVV10 gave after the learned potential's quench.", "known_error": "It was 4% from the measured density (root mean square) in 45 oxide glasses and dense films.", "g_per_cm3": 5.05}, "thermal_conductivity": {"method": "Calculated by the harmonic theory of Allen and Feldman, in r²SCAN+rVV10 without spin, by our plane-wave PAW DFT code. That relaxed the cell's atoms again at its volume, to 0.003 eV/Å, and found its force constants by perturbation theory, at 500 eV and Γ. They were interpolated to 4×4×4 wavevectors, with the long-ranged forces of the Born charges. A mode's diffusivity sums its couplings to the others by the heat flux, and we gave that sum's delta function a Gaussian's standard deviation of 1.3 meV, which is four spacings of the lower half of the modes. The modes have Bose–Einstein statistics, and the structure is frozen at every temperature. Anharmonicity, the long free paths of sound waves, any electrons' heat and a film's interfaces are left out.", "known_error": "It usually reads low, and it failed its check on films. For about 55 bulk oxide glasses at room temperature, it gave a median 0.8 of the measured value, and 0.65 to 1.1 for eight in ten. About a quarter of those were measured as diffusivities, which we multiplied by our own heat capacities. For 19 oxide and nitride films the median was 0.8 too, but that range was 0.5 to 1.6, and it predicted the changes between one laboratory's films no better than assuming none. In–Zn and In–Ga–Zn oxides read 0.45 to 0.75, and no oxide of Hf or Zr could be checked. Other temperatures are nearly unchecked, and the cold values can be much lower still, as Si₃N₄'s was at 100 K.", "cautions": ["Some of these results are doubtful; see the notes after them."], "at_300_k_w_per_m_k": 0.953, "along_x_y_and_z_at_300_k_w_per_m_k": [1.01, 0.924, 0.924], "by_temperature_w_per_m_k": {"100 K": 0.4, "150 K": 0.598, "200 K": 0.753, "250 K": 0.868, "300 K": 0.953, "400 K": 1.06, "500 K": 1.12, "600 K": 1.16}, "notes_on_the_results": {"cautions": ["In this cell, some interpolated modes away from Γ are imaginary, and are left out."]}}, "dielectric_response": {"method": "Perturbation theory in r²SCAN+rVV10 by our DFT code, on a shifted 2×2×2 mesh, with the ions' part from the harmonic modes at Γ. One soft mode can dominate that part in a cell.", "known_error": "These weren't themselves checked against measurements. In 356 oxide cells both constants were a median 2% above those of a method in VASP, whose static constant erred by about 25% against measured oxides. That one was 1.6 to 1.8 times too high for five of nine films with much La or Zr, and only 0.4 to 0.6 of the four highest measured constants, those of Nb₂O₅, SrTa₂O₆, LaLuO₃ and a bismuth borate.", "electronic_dielectric_constant": 3.64, "static_dielectric_constant": 14.8, "mean_born_charges_e": {"Al": 2.85, "Hf": 4.64, "La": 4.15, "O": -2.17, "Ti": 4.46}}, "run_times": ["r²SCAN+rVV10 relaxation, perturbation theory with a field and Allen–Feldman sums in our DFT code (98 atoms): 467 s on 16 vCPUs (AMD EPYC)."]}